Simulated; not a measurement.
{"step": "SiH4* → SiH3* + H*", "covered_by": "O*, 15 in the cell, or 13.5 a nm²", "face": "Mo(321)", "about": "Part of a network of reactions for the thermal atomic layer deposition of Mo on itself. The slab was cut from the crystal at rev-vdW-DF2's lattice (a = 3.149 Å), and is 8.2 Å thick, with its lowest 45% of atoms held. It has narrow (110) terraces, between close-packed steps. In rev-vdW-DF2's tests of this slab with Cl, CO and an adatom, a finer k-mesh than the energies' moved an energy of adsorption by up to 0.02 eV (0.9%), a wider cell (where the site was the same) by 0.010 eV (0.5%), and more held layers by 0.007 eV (0.4%), where the percentages are of those energies' mean size.", "method": "Plane-wave PAW DFT in our DFT code. rev-vdW-DF2 made the structures and vibrations, from starts that learned potentials proposed, and r²SCAN+rVV10, optB88-vdW and RPBE are single points on those structures. optB88-vdW is close kin to rev-vdW-DF2, so their agreement shows little. RPBE has no dispersion, so it binds large fragments too weakly, to the slab and to each other. A star marks what is adsorbed. Energies are electronic, with no zero-point energy unless they say so. PET-MAD ran with D3 dispersion. The slab is Mo66, with its lowest 30 atoms held, in a cell of 1.11 nm² by 25 Å, with a dipole correction. Its k-mesh is 2×2 shifted for structures and 3×3 for energies, which are extrapolated from a Gaussian smearing of 0.2 eV. Each energy had a search for lower electronic states. rev-vdW-DF2's also tested for a magnet, and the other methods have spin only where it found one. In a bond or a structure the slab's atoms are marked (s) and the layer's (l), and z is from the slab's highest atom under the layer alone. Atoms count as bonded within 1.22 times the sum of their covalent radii plus 0.1 Å, and hollows of different stacking aren't told apart. Wavenumbers are with the slab held still, so by the reduced mass the stretch of a bond to one of its atoms is too low, by up to about half where that atom is much the lighter. The layer is held still too, so the stretch of a heavy atom's bond to one of its light atoms can be several times too low. The layer's copies are spectators, and whatever the equation names is added to them. Every structure has that same count, which stay whole on the slab but are arranged anew, and its energy is taken against the layer alone, as its own search arranged it, which needn't be the lowest way. What is added can squeeze the spectators into the rest of a small cell, which can cost more than on a wide face at this coverage. Only a metal atom that is added, bare or in a complex, may bond to spectators, and not if one of its ligands is their like. Any other bond to one counts as another species, and so as another step. Whether such a layer would form, or last at a process's temperature, isn't tested here. Each reactant and product is at its lowest found, in a cell of its own with the whole layer. But SiH4* was sought by landing the free molecule, so a lower form may lie behind a barrier. A path may pass through such a form, and the values still count from the given one.", "the_layer_alone_in_rev-vdW-DF2": {"copies_by_their_bonds": {"O to 3 Mo": 7, "O to 4 Mo": 5, "O to 2 Mo": 3}}, "search": "The learned potential PET-MAD began 18 scans and 40 guesses with the bonds half made, tried tops in 48 further arrangements of the spectators, and refined the lowest. DFT tried 3 of its lowest paths, and a lower one may exist. Moves between sites, of the spectators too, are taken to be faster than the step.", "known_errors": ["Against 15 barriers of small molecules on Ru, Rh, Ir and NiAl, derived from measurements (three are those of functionals that match molecular beams, one of them RPBE), the mean absolute error was 0.41 eV (46% of the mean size) in rev-vdW-DF2, 0.50 (55%) in r²SCAN+rVV10, 0.35 (39%) in optB88-vdW and 0.16 (18%) in RPBE. On average rev-vdW-DF2 put the 7 from the gas 0.56 eV (77%) too low, the 5 splittings on the surface 0.29 eV (31%) too low and the 3 recombinations 0.28 eV (22%) too high. In rev-vdW-DF2, 29 differences between them of over 0.2 eV (0.87 on average) were 58% off, and 86% had the right sign. So rev-vdW-DF2 missed our pass mark (0.2 eV and 25%, with differences under 50% off and 85% right in sign). RPBE met it. Trends between faces are barely tested. No measured case had a halogen, a precursor or a large ligand, or was on Mo or a silicide.", "That check is of clean faces. Among spectators only two values were checked, water's binding among O on Ru and CO's barrier to burning among O on Rh (with 0.44 of a layer, against the measured 0.5), and the mean absolute error was 0.18 eV (20% of the mean size) in rev-vdW-DF2, 0.33 (37%) in r²SCAN+rVV10, 0.18 (21%) in optB88-vdW and 0.27 (30%) in RPBE. These are too few for a pass.", "A lower arrangement may exist. A fragment that is no step's reactant has seldom had such a start.", "Of 161 random states and tops on covered faces, a search twice as long from another seed found one lower by over 0.1 eV for 29 (18%), by 1.12 eV at most, and only a higher one for 25. It found one for 1 of the 2 that had none.", "In 14 random cases with no spin in the narrower cells, VASP's r²SCAN+rVV10 gave the saddles' heights over their two ends within 0.008 eV of this program's on average (1.0% of their mean size), and 0.04 eV at worst."], "outcome": "The top is a saddle that was converged on DFT's forces, with a negative curvature along its mode. DFT relaxations from its two sides gave the structures before and after it. Those could stop at 0.05 eV/Å, so either may be a shelf and no true minimum.", "top_above_the_reactants_eV": {"covered": {"rev-vdW-DF2": -0.02, "r²SCAN+rVV10": -0.05, "optB88-vdW": -0.01, "RPBE": -0.02, "range": "0.04 eV, of values near zero (0.04 eV without RPBE)"}}, "in_rev-vdW-DF2": {"apart": {"SiH4*": "Si to 1 Mo; H to 1 Mo", "H*": "H to 2 Mo", "SiH3*": "Si to 2 Mo; H to 1 Mo"}, "along_the_path": {"before": {"eV_against_the_top_on_the_structures_mesh": -0.01, "parting_Si1–H4_Å": 1.64, "bonded": "Si to 1 Mo; H to 1 Mo"}, "top": {"eV_against_the_top_on_the_structures_mesh": 0.0, "parting_Si1–H4_Å": 1.8, "bonded": "Si to 1 Mo; H to 1 Mo"}, "after": {"eV_against_the_top_on_the_structures_mesh": -0.37, "parting_Si1–H4_Å": 2.24, "bonded": "Si to 2 Mo; H to 2 Mo; H to 1 Mo"}}, "at_the_top": {"bonds_to_the_slab_Å": {"Si1–Mo(s)": [2.72], "H4–Mo(s)": [1.82]}, "own_bonds_Å": {"Si1–H2": 1.49, "Si1–H3": 1.49, "Si1–H4": 1.8, "Si1–H5": 1.49}, "bader_charge_e": -0.04, "bader_charges_e": {"Si1": 2.27, "H2": -0.62, "H3": -0.62, "H4": -0.46, "H5": -0.61}, "work_function_eV": {"the_layer_alone": 6.08, "with_it": 5.84}, "wavenumbers_cm-1": "116i 55 87 164 344 448 731 748 818 893 935 1572 2143 2156 2190", "to_the_nearest_spectators_Å": ["H4–O(l) 2.95", "H4–O(l) 3.00", "H4–O(l) 3.03"], "structure_Å": "Si1 0.00 0.00 2.41; H2 -0.48 -1.27 3.02; H3 -0.46 1.16 3.23; H4 -1.19 0.65 1.23; H5 1.49 0.09 2.29; Mo(s) -0.68 -0.33 -0.20; O(l) -1.21 3.11 -0.38; O(l) -3.40 2.68 1.20; O(l) -4.09 0.23 0.42"}}, "notes": ["The clean face's top is no saddle.", "Where a top lies below the reactants or the products, the barrier is only the rise to the higher of those."], "doubts": ["Some of these results are doubtful; see the notes after them."], "notes_on_the_results": {"doubts": ["On PET-MAD 28 of 56 starts of SiH4* broke up, so it may split where it reaches the slab, as most of those starts put it in a ready hole in the layer. Its state is only the lowest that stayed whole.", "The top is taken against the reactant's rearranged layer too."]}, "run_times": ["a search for a fragment's layers with the learned potential PET-MAD (92 atoms): 1,956 s on 16 vCPUs (AMD EPYC).", "anneals by molecular dynamics, and relaxations with a learned potential, and not DFT (81 atoms): 141 s on one shared H100.", "relaxations with a learned potential, and not DFT (81 atoms): 2 s on one shared H100.", "rev-vdW-DF2 relaxation of a slab in our DFT code, 5 runs (81 atoms): 69 to 130 s each on 16 vCPUs (AMD EPYC).", "rev-vdW-DF2 single point on a slab in our DFT code, with a search for lower electronic states, 5 runs (81 to 86 atoms): 31 to 613 s each on 16 vCPUs (AMD EPYC, Intel Xeon).", "a search for a fragment's poses with the learned potential PET-MAD (71 atoms): 229 s on 16 vCPUs (AMD EPYC).", "a search for a step's saddles with the learned potential PET-MAD, 2 runs (71 to 86 atoms): 276 to 1,019 s each on 16 vCPUs (AMD EPYC, Intel Xeon).", "a search for a fragment's poses among spectators with the learned potential PET-MAD (86 atoms): 637 s on 16 vCPUs (AMD EPYC).", "rev-vdW-DF2 search for a saddle and its ends in our DFT code, with the learned potential PET-MAD choosing the steps (86 atoms): 4,022 s on 16 vCPUs (Intel Xeon).", "r²SCAN+rVV10 single point on a slab in our DFT code, with a search for lower electronic states, 3 runs (81 to 86 atoms): 199 to 546 s each on 16 vCPUs (AMD EPYC, Intel Xeon).", "optB88-vdW single point on a slab in our DFT code, with a search for lower electronic states, 3 runs (81 to 86 atoms): 60 to 130 s each on 16 vCPUs (AMD EPYC, Intel Xeon).", "RPBE single point on a slab in our DFT code, with a search for lower electronic states, 3 runs (81 to 86 atoms): 53 to 69 s each on 16 vCPUs (AMD EPYC, Intel Xeon).", "rev-vdW-DF2 force constants of an adsorbate by finite differences in our DFT code (86 atoms): 1,720 s on 16 vCPUs (Intel Xeon)."]}